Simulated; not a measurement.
{"formula": "BaF2", "space_group": "Pnma", "property": "surface energy and band edges", "of": {"face": "(0 1 1)", "termination": "F, with F at 0.86 Å and Ba at 1.03 Å beneath it as cut"}, "method": {"name": "r²SCAN on a slab, with HSE06 for the band edges that are marked so", "program": "dft", "known_error": "In our tests on ten faces, ionisation energies were on average 0.4 eV off in HSE06 and 0.8 in r²SCAN, and up to 1.1 and 1.7 too low (MgO), and seven faces' affinities 0.3 and 0.4 eV off on average, and up to 0.9 and 1.2; the surface energy is untested."}, "notes": ["The band edges are the crystal's own, and leave out the face's states in the gap.", "The cut breaks 20.1 Ba–F (2.60 to 3.02 Å) bonds per nm², for the two new faces together.", "The slab is bare and stoichiometric. A learned potential (PET-OMat) chose its cut and starting positions, from which r²SCAN relaxed it, with its middle held. A reconstruction may have been missed.", "The remaining notes are on the crystal's structure and ground state.", "A real form can lie above another if it is made at high pressure or temperature. DFT can also misrank two forms, as r²SCAN puts rutile above anatase, and hcp Co above bcc.", "The gap of a halide in r²SCAN is typically 25 to 35% too narrow, by our tests."], "caution": "Some of these results are doubtful; see the notes after them.", "values": {"surface_energy_J_per_m2": 0.49, "ionisation_energy_eV": 7.91, "electron_affinity_eV": 0.16, "ionisation_energy_hse06_eV": 8.93, "electron_affinity_hse06_eV": -0.18, "filled_surface_states_above_valence_top_eV": 0.31, "tensile_surface_stress_averaged_over_directions_N_per_m": -0.2, "outer_atoms_move_out_from_slab_middle_A": {"F": -0.34}}, "measured": ["Measured on BaF2 (Fm-3m): surface energy 0.28 J/m² (experimental).", "Measured on BaF2 (phase not stated): surface energy 0.28 J/m² (78 K)."], "structure": {"cell": {"a": 6.692, "b": 4.042, "c": 7.929}, "sites": [["Ba", "4c", 0.2492, 0.25, 0.1161], ["F", "4c", 0.3578, 0.25, 0.4308], ["F", "4c", 0.4699, 0.25, 0.8305]], "relaxed_in": "r²SCAN", "starting_structure": "a calculated one from the Materials Project", "slab": {"atoms": 60, "thickness_A": 18.0, "surface_cell": {"a": 6.69, "b": 8.9, "gamma": 90.0}}}, "ground_state": {"method": "r²SCAN", "program": "dft", "energy_above_hull_meV_per_atom": 20, "magnetic_order": "none"}, "notes_on_the_results": {"notes": ["The slab's lowest empty level lies 0.5 eV below the crystal's conduction band. It isn't counted as a state of the face, since it is bound by under 0.7 eV, if at all, and so probably spreads into the vacuum.", "The gap is wider than any in our tests, so the band edges may be off by more than in those.", "The remaining notes are on the crystal's structure and ground state.", "The crystal lies 20 meV per atom above another structure of this formula, a measured one (COD 9009004) in space group Fm-3m."]}, "run_times": {"this_property": ["The learned potential PET-OMat, first guess at the structure, which DFT may not use (12 atoms): 8 s on 4 vCPUs (AMD EPYC).", "The learned potential PET-OMat, screening and relaxations of candidate slabs, 3 runs (at most 128 atoms): from 24 s (1 face) to 4.1 min (13 faces) on 16 vCPUs (AMD EPYC), summing to 5.1 min.", "r²SCAN relaxation in a fixed cell, 6 runs (cell with vacuum): from 7 s (24 atoms, 12 k-points, 6 steps) to 30 s (60 atoms, 6 k-points, 5 steps) on 16 vCPUs, summing to 1.7 min.", "r²SCAN single point, 3 runs (cell with vacuum): from 7 s (36 atoms, 9 k-points) to 12 s (60 atoms, 9 k-points) on 16 vCPUs (AMD EPYC), summing to 26 s.", "r²SCAN single point, 9 runs: from 7 s (12 atoms, 60 k-points) to 79 s (36 atoms, 15 k-points, cell with vacuum) on 4 vCPUs (Intel Xeon), summing to 4.5 min.", "r²SCAN single point with band energies, 3 runs (cell with vacuum): from 42 s (36 atoms, 15 k-points, bands at 26 k-points) to 72 s (60 atoms, 9 k-points, bands at 16 k-points) on 16 vCPUs (Intel Xeon), summing to 2.9 min.", "r²SCAN single point with band energies (12 atoms, 45 k-points, bands at 1 k-point): 5 s on 4 vCPUs (Intel Xeon).", "HSE06 single point (12 atoms, 45 k-points): 10 s on 16 vCPUs (AMD EPYC).", "HSE06 single point, 3 runs (cell with vacuum): from 15 s (24 atoms, 6 k-points) to 46 s (36 atoms, 4 k-points) on 16 vCPUs, summing to 88 s.", "Together these used 3.5 vCPU-hours.", "These runs were for 3 cuts of its faces together."]}}